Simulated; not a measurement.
{"formula": "La5AsS5", "space_group": "C2/m", "property": "band gap", "method": {"name": "HSE06, without phonons or spin–orbit coupling", "program": "dft", "known_error": "In our tests HSE06 closed several narrow gaps, of up to 0.3 eV, and an optical one of 0.75 eV. A zero can also be false where the real crystal has a lower symmetry."}, "notes": ["The calculation keeps the crystal's symmetry, so it could miss a gap that needs orbitals or charges to order, or atoms to pair."], "structure": {"cell": {"a": 13.266, "b": 5.9, "c": 8.397, "beta": 108.39}, "sites": [["La", "2a", 0, 0, 0], ["La", "4i", 0.3341, 0, 0.6613], ["La", "4i", 0.339, 0, 0.1773], ["As", "2b", 0, 0.5, 0], ["S", "2d", 0, 0.5, 0.5], ["S", "4i", 0.1698, 0, 0.3306], ["S", "4i", 0.1739, 0, 0.8447]], "relaxed_in": "r²SCAN+rVV10", "starting_structure": "a calculated one from the Alexandria database"}, "values": {"band_gap_eV": 0.0}, "ground_state": {"method": "r²SCAN+rVV10", "program": "dft", "energy_above_hull_meV_per_atom": 70, "band_gap_eV": 0.0, "magnetic_order": "none"}, "run_times": {"this_property": ["HSE06 single point with band energies (11 atoms, 50 k-points, bands at 10 k-points): 28 s on 16 vCPUs (AMD EPYC)."]}}